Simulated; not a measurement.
{"series": "Al(MeCp)(CH3)* → Al(MeCp)* + CH3* (MeCp is methylcyclopentadienyl, C6H7), on the clean faces of conductors", "what_changes": "the face", "about": "These values are gathered from the members' own records, and the series may have further members that aren't given here. A pair of members is compared in the methods that have both. The methods disagree on it if two put it in opposite orders, each by more than any stated margin, and it's otherwise too close to tell if one is within that margin. Signs are counted likewise. A percentage is null where the mean size is within the margin. Agreement between methods doesn't show that they're right.", "quantities": [{"quantity": "the reaction's energy, in eV", "methods_and_checks": ["Plane-wave PAW DFT. rev-vdW-DF2 made the structures and vibrations, from starts that learned potentials proposed, and r²SCAN+rVV10, optB88-vdW and RPBE are single points on those structures. optB88-vdW is close kin to rev-vdW-DF2, so their agreement shows little, and RPBE has no dispersion, so it binds large fragments too weakly. A star marks what is adsorbed. Each fragment is alone in its cell on a clean face, where a film that grows is crowded and rough. Energies are electronic, with no zero-point energy unless they say so. Against 9 binding energies of H, O and small molecules on Ru, Rh and Ir, derived from measurements, the mean absolute error was 0.33 eV (29% of the mean size) in rev-vdW-DF2, 0.49 (43%) in r²SCAN+rVV10, 0.33 (29%) in optB88-vdW and 0.29 (25%) in RPBE. In rev-vdW-DF2, all of them were too strong. RPBE's error is mostly that of NH₃ and two alkanes, which it binds too weakly or not at all. In rev-vdW-DF2, 7 differences between them of over 0.2 eV (0.61 on average) were 25% off, and 100% had the right sign. So rev-vdW-DF2 missed our pass mark (0.2 eV and 25%, with differences under 50% off and 85% right in sign). Trends between faces are barely tested. No measured case had a halogen, a precursor or a large ligand, or was on Mo or a compound. In all 26 whole reactions that were checked against tabulated enthalpies (of metal halides, carbonyls and RuO₄), all four methods put the way from the gaseous precursor to the film too far uphill, by a mean 1.6 to 1.9 eV a molecule (47% to 57% of the mean size). Their spread doesn't show this error, and how it's shared among the steps is unknown."], "members": [{"member": "Al₃Sc(111)", "rev-vdW-DF2": -0.11, "r²SCAN+rVV10": -0.29, "optB88-vdW": -0.04, "RPBE": -0.45}, {"member": "D0₂₃-ZrAl₃(110)", "rev-vdW-DF2": -0.08, "r²SCAN+rVV10": -0.1, "optB88-vdW": -0.05, "RPBE": -0.31}], "agreement": {"margin": 0.05, "all methods but RPBE": {"on_each_member's_sign": {"agree": 0, "disagree": 0, "too_close_to_tell": 2}, "on_each_pair's_order": {"agree": 0, "disagree": 0, "too_close_to_tell": 1}}, "all methods": {"on_each_member's_sign": {"agree": 0, "disagree": 0, "too_close_to_tell": 2}, "on_each_pair's_order": {"agree": 0, "disagree": 0, "too_close_to_tell": 1}}, "r²SCAN+rVV10 against rev-vdW-DF2": {"on_each_member's_sign": {"agree": 2, "disagree": 0}, "on_each_pair's_order": {"agree": 0, "disagree": 0, "too_close_to_tell": 1}, "mean_difference": -0.1, "mean_absolute_difference_as_percent_of_the_mean_size": 105.3, "mean_absolute_difference_in_changes_between_members_as_percent_of_their_mean_size": null}, "optB88-vdW against rev-vdW-DF2": {"on_each_member's_sign": {"agree": 0, "disagree": 0, "too_close_to_tell": 2}, "on_each_pair's_order": {"agree": 0, "disagree": 0, "too_close_to_tell": 1}, "mean_difference": 0.05, "mean_absolute_difference_as_percent_of_the_mean_size": 52.6, "mean_absolute_difference_in_changes_between_members_as_percent_of_their_mean_size": null}, "RPBE against rev-vdW-DF2": {"on_each_member's_sign": {"agree": 2, "disagree": 0}, "on_each_pair's_order": {"agree": 0, "disagree": 0, "too_close_to_tell": 1}, "mean_difference": -0.285, "mean_absolute_difference_as_percent_of_the_mean_size": 300.0, "mean_absolute_difference_in_changes_between_members_as_percent_of_their_mean_size": null}}}, {"quantity": "the barrier, as the rise from the reactants to the highest of them, the top and the products, in eV", "methods_and_checks": ["Plane-wave PAW DFT. rev-vdW-DF2 made the structures and vibrations, from starts that learned potentials proposed, and r²SCAN+rVV10, optB88-vdW and RPBE are single points on those structures. optB88-vdW is close kin to rev-vdW-DF2, so their agreement shows little, and RPBE has no dispersion, so it binds large fragments too weakly. A star marks what is adsorbed. Each fragment is alone in its cell on a clean face, where a film that grows is crowded and rough. Energies are electronic, with no zero-point energy unless they say so. Against 15 barriers of small molecules on Ru, Rh, Ir and NiAl, derived from measurements (three are those of functionals that match molecular beams, one of them RPBE), the mean absolute error was 0.41 eV (46% of the mean size) in rev-vdW-DF2, 0.50 (55%) in r²SCAN+rVV10, 0.35 (39%) in optB88-vdW and 0.16 (18%) in RPBE. On average rev-vdW-DF2 put the 7 from the gas 0.56 eV (77%) too low, the 5 splittings on the surface 0.29 eV (31%) too low and the 3 recombinations 0.28 eV (22%) too high. In rev-vdW-DF2, 29 differences between them of over 0.2 eV (0.87 on average) were 58% off, and 86% had the right sign. So rev-vdW-DF2 missed our pass mark (0.2 eV and 25%, with differences under 50% off and 85% right in sign). RPBE met it. Trends between faces are barely tested. No measured case had a halogen, a precursor or a large ligand, or was on Mo or a silicide. In all 26 whole reactions that were checked against tabulated enthalpies (of metal halides, carbonyls and RuO₄), all four methods put the way from the gaseous precursor to the film too far uphill, by a mean 1.6 to 1.9 eV a molecule (47% to 57% of the mean size). Their spread doesn't show this error, and how it's shared among the steps is unknown."], "members": [{"member": "Al₃Sc(111)", "rev-vdW-DF2": 0.66, "r²SCAN+rVV10": 0.6, "optB88-vdW": 0.72, "RPBE": 0.55}, {"member": "D0₂₃-ZrAl₃(110)", "rev-vdW-DF2": 0.1, "r²SCAN+rVV10": 0.1, "optB88-vdW": 0.12, "RPBE": 0.14}], "agreement": {"margin": 0.05, "all methods but RPBE": {"on_each_member's_sign": {"agree": 2, "disagree": 0}, "on_each_pair's_order": {"agree": 1, "disagree": 0}}, "all methods": {"on_each_member's_sign": {"agree": 2, "disagree": 0}, "on_each_pair's_order": {"agree": 1, "disagree": 0}}, "r²SCAN+rVV10 against rev-vdW-DF2": {"on_each_member's_sign": {"agree": 2, "disagree": 0}, "on_each_pair's_order": {"agree": 1, "disagree": 0}, "mean_difference": -0.03, "mean_absolute_difference_as_percent_of_the_mean_size": 7.9, "mean_absolute_difference_in_changes_between_members_as_percent_of_their_mean_size": 10.7}, "optB88-vdW against rev-vdW-DF2": {"on_each_member's_sign": {"agree": 2, "disagree": 0}, "on_each_pair's_order": {"agree": 1, "disagree": 0}, "mean_difference": 0.04, "mean_absolute_difference_as_percent_of_the_mean_size": 10.5, "mean_absolute_difference_in_changes_between_members_as_percent_of_their_mean_size": 7.1}, "RPBE against rev-vdW-DF2": {"on_each_member's_sign": {"agree": 2, "disagree": 0}, "on_each_pair's_order": {"agree": 1, "disagree": 0}, "mean_difference": -0.035, "mean_absolute_difference_as_percent_of_the_mean_size": 19.7, "mean_absolute_difference_in_changes_between_members_as_percent_of_their_mean_size": 26.8}}}]}